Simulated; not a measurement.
{"formula": "Ni2MnIn", "space_group": "I4/mmm", "property": "plasma frequency and Fermi velocity", "method": {"name": "r²SCAN", "program": "The DFT code and BoltzTraP2 26.3.1", "known_error": "In our tests on 28 metals, its plasma frequencies missed the measured ones by 13% in the median and were mostly too high, most of all in the magnets Fe and FeSn, at 1.7 and 2.6 times the measured."}, "notes": ["BoltzTraP2 interpolated the bands from 349 irreducible k-points. The sums over the Fermi surface are at 300 K, without spin–orbit coupling. The plasma frequency is Drude's, unscreened. All electrons are taken to have one mean free path λ, which isn't calculated. Correlations that make electrons heavier are left out.", "These are the figures of the magnetic order that is given, and can change much with that order.", "The remaining notes are on the crystal's structure and ground state.", "r²SCAN can give a metal moments that are too large, or that the real one lacks, and can choose the wrong order."], "structure": {"cell": {"a": 4.117, "c": 6.463}, "sites": [["Ni", "4d", 0, 0.5, 0.25], ["Mn", "2a", 0, 0, 0], ["In", "2b", 0, 0, 0.5]], "relaxed_in": "r²SCAN", "starting_structure": "a calculated one from the Alexandria database"}, "values": {"plasma_frequency_eV": 6.68, "rms_fermi_velocity_1e5_m_per_s": 7.66, "resistivity_times_mean_free_path_1e-16_ohm_m2": 9.44, "lowest_plasma_frequency_eV": 6.18, "highest_plasma_frequency_eV": 7.59, "resistivity_times_mean_free_path_along_best_axis_1e-16_ohm_m2": 6.4, "resistivity_times_mean_free_path_along_worst_axis_1e-16_ohm_m2": 12.4, "spin_polarisation_of_current_percent": 63}, "ground_state": {"method": "r²SCAN", "program": "dft", "energy_above_hull_meV_per_atom": 44, "magnetic_order": "ferromagnetic"}, "notes_on_the_results": {"notes": ["The plasma frequency is 6.18 eV in the ab plane and 7.59 along c, with a root mean square of 6.68.", "The resistivity times λ is 12.4 × 10⁻¹⁶ Ω m² in the ab plane and 6.40 along c, with a harmonic mean of 9.44.", "The mean plasma frequency is 6.04 eV for the majority spin and 2.87 eV for the minority spin, which add in squares. In these sums the two spins have 0.17 and 0.23 states per eV and atom, with root-mean-square velocities of 10.7 and 4.33 × 10⁵ m/s. With one relaxation time, the current's spin polarisation is 63%, in favour of the majority spin."]}, "run_times": {"this_property": ["r²SCAN single point with band energies, 3 runs (4 atoms, 16×16×16 k-mesh, spin-polarised): from 11 s (bands at 126 k-points) to 12 s (bands at 320 k-points) on 16 vCPUs, summing to 35 s.", "BoltzTraP2, band interpolation and Boltzmann transport, 2 runs (4 atoms, 7 bands): 15 s (126 irreducible k-points) and 16 s (349 irreducible k-points) on 4 vCPUs (Intel Xeon).", "Together these used 11 vCPU-minutes."]}}